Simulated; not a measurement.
{"material": "amorphous SiO₂/largely crystalline HfO₂ with an oxide layer of Bi, at 10.9×10¹⁴ cations/cm²", "family": "thinner and thicker dipole layers between amorphous silica and largely crystalline hafnia", "design": {"dopant": "Bi", "codopant": null, "share": 50, "cations": 12}, "added_cations_1e14_per_cm2": {"Bi": 10.88}, "method": "Learned potentials made this structure. NEP89 quenched the two films, and PET-MAD relaxed them, and then, with every mass set to 25 u, melted the middle of the stack at 5000 K, held it at 3200 K for 4.5 ps, cooled it to 1400 K in 9 ps and then to 100 K, and relaxed it. r²SCAN at 500 eV (PAW, Γ point, dipole correction) then relaxed it for up to 12 steps, towards 0.12 eV/Å. Atoms tagged 0 stayed where the potentials put them, and those tagged 2 moved as one body. The undoped stacks' and crystalline oxides' values were calculated beforehand in the DFT code, with the same PAW files. A threshold shift is the vacuum step of a blank, which is the same stack with a layer of HfO₂, less this stack's. The blank's layer has as many cations as this one. What HSE06 adds to the blank is taken from a blank with eight. No cell was tested for whether bonds still join the silica to the hafnia.", "check_against_measurements": "At this dose the method failed its check. With La, Al and Y, mean shifts from the blank were 0.37 V off, where predicting no shift gives 0.29, though the three came out in the measured order. From the stack with no layer, which wasn't the check's zero, they were 0.20 V off. The measured values were interpolated or scaled from other doses, and the other elements and quantities are unchecked at this one. No measured shift was compared for Bi.", "limits": "There is no silicon channel, gate metal or fixed charge, and the layer was put at the interface by hand. The potentials have no explicit long-range electrostatics. PET-MAD's energies favour large dipoles more than r²SCAN's do, so it probably exaggerates differences between layers. The slab's free faces can set its gap. The melt's height is fixed by an assumed volume for each oxide, which the added thickness mostly repeats.", "note": "This is one small glass. Its step scatters from glass to glass by 0.6 to 1.2 V, depending on the layer, so only the mean of many is a prediction. A state's shares are as the DFT code divides it among the atoms, and another division would give other shares.", "zero_of_the_shifts": "The blank only adds HfO₂ to HfO₂, which should shift nothing, yet its vacuum step lies 0.41 ± 0.05 V from that of the stack with no layer, for an unknown cause. So the zero of these shifts is unsure by about that much, and those from the blank were mostly more negative than the measured ones.", "threshold_shift_of_all_cells_V": {"mean": -0.987, "standard_error": 0.062, "cells": 127, "mean_from_the_stack_with_no_layer": -0.577}, "r2SCAN": {"vacuum_step_hafnia_less_silica_eV": -1.169, "slab_gap_eV": 3.229, "highest_filled_state_shares": {"O": 0.78, "Si": 0.0, "Hf": 0.05, "Bi": 0.18}, "lowest_empty_state_shares": {"O": 0.47, "Si": 0.01, "Hf": 0.04, "Bi": 0.47}, "threshold_shift_V": -0.284, "largest_force_left_eV_per_angstrom": 0.119, "dopants": {"Bi": {"effective_coordination_number": 3.76, "oxygen_bond_angstrom": 2.193, "share_of_its_oxygens_on_Si": 0.39, "share_of_its_oxygens_on_Hf": 0.52}}, "Si_O_Si_bridges": 41, "oxygens_on_one_Si": 14, "O_O_bonds": 0}, "structure_from_the_learned_potentials": {"cell_angstrom": [10.5, 10.5, 31.0], "elements": "O Si O Si O O Si Si O Si O Si O O O O Si O O O O Si Si O O O Si O O O O O Si O O O O Si O O O O Si O O Si Si Si O O O Si O O Si O O O O O O Si Si O O O O O Si Si Si Si O O O O O Hf O Hf O Hf O O O O Hf O O O Hf O O O Hf Hf O O O O O Hf O O O Hf O O O O O Hf Hf Hf Hf Hf Hf O O Hf O O O O Hf Hf O Hf O O Hf O Hf O O O O Hf Hf Hf O O O O O O O O Bi O Bi Bi O O O O Bi O Bi O O O Bi Bi O Bi Bi Bi O O Bi O Bi O", "tags": "110001111000001110101000011001101010100010010100000011001001111111111100121211121111221212211211111221221222122112122122212212122222111122121211111111111111111111111111111111", "positions_angstrom": [[4.396, 0.194, 9.34], [5.796, 0.852, 9.932], [5.775, 4.204, 5.428], [0.482, 7.724, 6.072], [7.397, 4.171, 7.438], [2.791, 3.697, 9.828], [4.475, 8.131, 14.645], [2.661, 8.9, 12.475], [9.208, 7.469, 14.235], [7.151, 4.893, 5.992], [1.87, 5.605, 8.307], [2.647, 4.184, 8.318], [4.549, 8.046, 6.33], [10.038, 4.964, 7.303], [6.551, 2.247, 9.426], [6.105, 5.77, 10.694], [5.971, 7.023, 9.74], [0.224, 9.252, 5.527], [7.463, 7.735, 9.701], [6.677, 8.81, 7.443], [5.56, 1.014, 11.521], [1.114, 0.074, 5.98], [10.056, 5.0, 5.672], [2.691, 8.866, 8.233], [0.391, 0.531, 7.348], [1.11, 4.479, 11.771], [2.64, 3.984, 11.404], [0.072, 7.45, 7.647], [1.223, 1.496, 5.199], [10.224, 5.768, 9.831], [0.157, 1.203, 12.063], [8.544, 4.627, 5.168], [3.653, 9.234, 9.563], [0.797, 4.043, 5.192], [2.97, 2.569, 12.101], [3.434, 2.932, 5.483], [6.928, 10.24, 9.688], [5.918, 7.465, 6.961], [4.088, 4.281, 7.582], [10.306, 6.548, 5.19], [2.886, 8.75, 18.105], [8.363, 1.619, 7.533], [0.286, 5.98, 8.328], [7.618, 5.296, 14.247], [2.669, 10.062, 6.033], [9.061, 5.866, 13.91], [9.507, 0.617, 8.156], [7.537, 9.067, 8.788], [5.611, 6.534, 8.253], [2.092, 7.518, 6.02], [8.942, 9.605, 8.26], [4.738, 3.371, 6.386], [8.104, 1.416, 11.986], [9.682, 1.136, 9.691], [7.131, 2.637, 7.923], [1.788, 3.089, 7.445], [9.367, 5.72, 12.292], [5.706, 2.26, 7.156], [6.842, 6.506, 6.024], [5.714, 7.115, 14.815], [4.819, 8.162, 9.987], [9.459, 1.805, 11.15], [5.382, 0.676, 15.237], [4.894, 9.646, 15.006], [3.549, 5.14, 12.006], [2.696, 9.197, 10.876], [2.687, 10.279, 13.302], [1.285, 8.101, 12.858], [6.59, 1.765, 12.532], [10.138, 4.849, 11.174], [1.808, 2.898, 5.808], [3.081, 8.616, 6.668], [6.64, 1.853, 19.457], [2.047, 9.107, 25.828], [5.848, 2.744, 21.635], [5.547, 9.105, 25.824], [7.417, 9.975, 20.309], [10.496, 1.494, 21.645], [8.982, 0.179, 22.246], [3.798, 2.707, 25.39], [1.222, 6.305, 16.614], [3.925, 1.326, 21.733], [1.752, 3.54, 15.349], [9.854, 3.376, 17.56], [3.8, 4.177, 24.0], [7.299, 4.176, 24.009], [9.241, 9.204, 19.724], [2.056, 6.664, 25.773], [3.971, 5.302, 20.0], [0.297, 4.18, 24.012], [7.296, 2.703, 25.395], [5.677, 7.544, 20.271], [0.482, 5.704, 19.656], [9.046, 6.663, 25.78], [4.183, 6.663, 21.503], [0.044, 6.591, 21.491], [5.543, 0.199, 22.225], [7.747, 8.554, 18.307], [8.894, 0.779, 17.173], [2.051, 3.855, 25.82], [7.301, 1.45, 23.809], [5.207, 3.554, 19.768], [3.805, 6.705, 23.814], [0.289, 1.454, 23.814], [1.996, 5.658, 21.904], [5.55, 5.294, 24.297], [0.295, 9.425, 24.015], [7.3, 6.703, 23.818], [4.872, 3.183, 17.872], [3.796, 9.425, 24.008], [9.045, 3.854, 25.828], [2.031, 4.339, 20.211], [7.307, 6.658, 19.058], [3.798, 7.956, 25.401], [3.162, 3.022, 16.718], [0.297, 7.958, 25.408], [9.047, 5.295, 24.304], [0.766, 3.155, 21.016], [5.548, 1.411, 25.76], [7.297, 7.955, 25.404], [3.796, 1.45, 23.809], [9.071, 5.343, 22.191], [7.299, 9.422, 24.01], [5.548, 6.661, 25.774], [10.43, 5.238, 17.744], [0.296, 2.707, 25.398], [5.664, 5.369, 22.22], [5.548, 0.039, 24.291], [0.299, 6.706, 23.823], [9.045, 9.106, 25.832], [2.046, 0.042, 24.297], [5.544, 3.853, 25.821], [7.264, 1.078, 21.545], [3.448, 2.848, 20.523], [8.578, 5.917, 17.667], [0.283, 8.471, 20.958], [2.045, 1.415, 25.765], [9.045, 0.042, 24.298], [7.414, 4.284, 21.79], [2.05, 5.296, 24.298], [8.77, 7.221, 20.339], [9.043, 1.412, 25.771], [3.263, 7.674, 15.631], [3.079, 8.172, 21.089], [6.408, 1.088, 14.024], [4.175, 1.731, 15.444], [2.011, 0.573, 22.043], [4.067, 0.203, 20.089], [8.588, 9.295, 16.358], [10.166, 5.047, 14.775], [10.392, 2.092, 16.039], [1.764, 5.558, 14.644], [10.293, 8.996, 17.743], [6.291, 3.321, 12.583], [10.255, 0.452, 19.983], [10.215, 10.001, 14.832], [6.147, 5.376, 15.963], [8.599, 2.657, 21.553], [5.588, 5.28, 12.618], [3.932, 8.044, 13.089], [6.918, 4.746, 19.872], [3.881, 4.906, 15.975], [5.635, 9.458, 19.17], [2.065, 9.639, 20.047], [6.252, 0.558, 16.628], [1.755, 1.607, 13.417], [7.288, 2.208, 17.516], [9.895, 9.03, 12.988], [2.057, 4.087, 18.173], [9.432, 3.42, 10.909], [3.365, 6.564, 17.603], [1.696, 1.277, 16.899], [1.623, 9.484, 16.509], [5.715, 6.618, 17.659]]}, "structure_after_r2SCAN": {"cell_angstrom": [10.5, 10.5, 31.0], "elements": "O Si O Si O O Si Si O Si O Si O O O O Si O O O O Si Si O O O Si O O O O O Si O O O O Si O O O O Si O O Si Si Si O O O Si O O Si O O O O O O Si Si O O O O O Si Si Si Si O O O O O Hf O Hf O Hf O O O O Hf O O O Hf O O O Hf Hf O O O O O Hf O O O Hf O O O O O Hf Hf Hf Hf Hf Hf O O Hf O O O O Hf Hf O Hf O O Hf O Hf O O O O Hf Hf Hf O O O O O O O O Bi O Bi Bi O O O O Bi O Bi O O O Bi Bi O Bi Bi Bi O O Bi O Bi O", "tags": "110001111000001110101000011001101010100010010100000011001001111111111100121211121111221212211211111221221222122112122122212212122222111122121211111111111111111111111111111111", "positions_angstrom": [[4.41, 0.241, 9.327], [5.811, 0.864, 9.939], [5.775, 4.204, 5.428], [0.482, 7.724, 6.072], [7.397, 4.171, 7.438], [2.8, 3.718, 9.831], [4.541, 8.507, 14.555], [2.642, 9.082, 12.438], [9.103, 7.714, 14.079], [7.151, 4.893, 5.992], [1.87, 5.605, 8.307], [2.647, 4.184, 8.318], [4.549, 8.046, 6.33], [10.038, 4.964, 7.303], [6.562, 2.253, 9.423], [6.053, 5.885, 10.777], [5.938, 7.065, 9.741], [0.224, 9.252, 5.527], [7.447, 7.742, 9.698], [6.677, 8.81, 7.443], [5.613, 1.037, 11.537], [1.114, 0.074, 5.98], [10.056, 5.0, 5.672], [2.691, 8.866, 8.233], [0.391, 0.531, 7.348], [1.105, 4.49, 11.766], [2.656, 4.066, 11.397], [0.072, 7.45, 7.647], [1.223, 1.496, 5.199], [10.234, 5.82, 9.834], [0.21, 1.367, 12.019], [8.544, 4.627, 5.168], [3.644, 9.292, 9.542], [0.797, 4.043, 5.192], [3.049, 2.686, 12.136], [3.434, 2.932, 5.483], [6.935, 10.244, 9.691], [5.918, 7.465, 6.961], [4.088, 4.281, 7.582], [10.306, 6.548, 5.19], [2.887, 9.255, 17.997], [8.363, 1.619, 7.533], [0.286, 5.98, 8.328], [7.613, 5.461, 14.216], [2.669, 10.062, 6.033], [9.041, 6.087, 13.885], [9.507, 0.617, 8.156], [7.537, 9.067, 8.788], [5.611, 6.534, 8.253], [2.092, 7.518, 6.02], [8.942, 9.605, 8.26], [4.738, 3.371, 6.386], [8.143, 1.507, 11.973], [9.69, 1.158, 9.684], [7.131, 2.637, 7.923], [1.788, 3.089, 7.445], [9.415, 5.786, 12.307], [5.706, 2.26, 7.156], [6.842, 6.506, 6.024], [5.803, 7.522, 14.736], [4.794, 8.212, 9.958], [9.482, 1.898, 11.11], [5.376, 1.063, 15.193], [4.928, 10.045, 14.859], [3.516, 5.281, 11.963], [2.67, 9.328, 10.837], [2.611, 10.459, 13.262], [1.286, 8.253, 12.837], [6.625, 1.933, 12.449], [10.144, 4.907, 11.174], [1.808, 2.898, 5.808], [3.081, 8.616, 6.668], [6.691, 2.412, 19.362], [2.092, 9.697, 25.73], [5.885, 3.302, 21.527], [5.592, 9.695, 25.726], [7.454, 10.528, 20.191], [10.533, 2.048, 21.544], [9.02, 0.736, 22.143], [3.842, 3.298, 25.292], [1.257, 6.784, 16.534], [3.98, 1.894, 21.634], [1.777, 3.928, 15.262], [9.82, 3.843, 17.484], [3.845, 4.767, 23.901], [7.344, 4.766, 23.91], [9.288, 9.755, 19.603], [2.1, 7.254, 25.674], [4.011, 5.844, 19.897], [0.341, 4.77, 23.913], [7.341, 3.293, 25.296], [5.755, 8.067, 20.211], [0.514, 6.22, 19.543], [9.091, 7.253, 25.681], [4.221, 7.197, 21.413], [0.084, 7.145, 21.372], [5.596, 0.764, 22.127], [7.769, 9.075, 18.215], [8.871, 1.232, 17.017], [2.095, 4.446, 25.722], [7.346, 2.041, 23.71], [5.251, 4.11, 19.672], [3.85, 7.295, 23.716], [0.334, 2.044, 23.715], [2.051, 6.243, 21.786], [5.594, 5.884, 24.198], [0.339, 10.016, 23.916], [7.345, 7.294, 23.719], [4.891, 3.688, 17.779], [3.84, 10.015, 23.909], [9.09, 4.445, 25.73], [2.071, 4.88, 20.12], [7.352, 7.183, 18.988], [3.843, 8.546, 25.303], [3.163, 3.454, 16.659], [0.342, 8.549, 25.31], [9.092, 5.886, 24.206], [0.834, 3.722, 20.991], [5.593, 2.002, 25.662], [7.342, 8.546, 25.306], [3.841, 2.041, 23.71], [9.106, 5.914, 22.087], [7.344, 10.013, 23.912], [5.593, 7.251, 25.676], [10.45, 5.707, 17.645], [0.34, 3.298, 25.3], [5.702, 5.925, 22.122], [5.593, 0.629, 24.193], [0.344, 7.296, 23.724], [9.09, 9.697, 25.734], [2.09, 0.633, 24.199], [5.589, 4.443, 25.723], [7.308, 1.63, 21.424], [3.496, 3.405, 20.427], [8.618, 6.424, 17.609], [0.361, 9.011, 20.8], [2.09, 2.006, 25.667], [9.09, 0.633, 24.2], [7.466, 4.829, 21.711], [2.095, 5.886, 24.2], [8.816, 7.785, 20.248], [9.088, 2.002, 25.673], [3.332, 8.094, 15.563], [3.182, 8.741, 20.922], [6.44, 1.512, 14.027], [4.156, 2.109, 15.389], [2.059, 1.129, 21.937], [4.13, 0.784, 19.981], [8.576, 9.74, 16.25], [10.168, 5.422, 14.863], [10.391, 2.604, 15.958], [1.782, 5.966, 14.58], [10.301, 9.5, 17.635], [6.343, 3.481, 12.247], [10.275, 1.016, 19.872], [10.235, 10.254, 14.722], [6.13, 5.82, 15.955], [8.652, 3.212, 21.454], [5.54, 5.337, 12.661], [3.964, 8.307, 13.026], [6.968, 5.289, 19.796], [3.866, 5.34, 15.888], [5.659, 9.955, 19.098], [2.128, 10.215, 19.938], [6.206, 0.952, 16.606], [1.748, 1.806, 13.416], [7.269, 2.655, 17.385], [9.913, 9.252, 12.898], [2.037, 4.532, 18.085], [9.413, 3.504, 10.847], [3.371, 7.09, 17.528], [1.68, 1.734, 16.842], [1.619, 9.966, 16.401], [5.73, 7.132, 17.605]]}, "run_times": ["melt and quench of 2 cells with the learned potential PET-MAD, 64 runs (174 atoms): 2,103 to 5,799 s each on 4 vCPUs (AMD EPYC, Intel Xeon).", "r²SCAN relaxation, 127 runs (174 atoms): 125 to 728 s each on 16 vCPUs (AMD EPYC, Intel Xeon).", "HSE06 single point, 4 runs (174 atoms): 515 to 901 s each on 16 vCPUs (AMD EPYC)."]}